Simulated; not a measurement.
{"formula": "LaCrUO6", "space_group": "P-31c", "property": "effective masses", "method": {"name": "r²SCAN+U without spin–orbit coupling or phonons, as the bare bands' conductivity masses, averaged over each edge's carriers at 300 K", "program": "The DFT code and BoltzTraP2 26.3.1"}, "notes": ["A carrier's mass is the harmonic mean over directions.", "The distance to the next band is the least at one k-point, among the states within 0.1 eV of the edge.", "The moments are held in their order, which a real crystal may have lost at 300 K. Another order, even of nearly the same energy, can halve or double a heavy mass.", "Values are capped at 50 mₑ. A heavier mass is only rough, and the interpolation's noise can make it far too light.", "These masses can depend strongly on the U, and with the same U two codes differed by a quarter in one of our tests. Real carriers in such a crystal may hop as small polarons, which are left out.", "In reality an actinide's 5f bands are much changed by spin–orbit coupling and by correlation, which are left out, so the figures for any edge that is made of them are only a rough guide.", "The remaining notes are on the crystal's structure and ground state.", "In our tests on oxides, the gap in r²SCAN with a U missed measured ones by 0.5 eV on average, and was about as often too wide as too narrow.", "With spin–orbit coupling a gap in r²SCAN+U is usually too narrow, so it needn't be nearer the real one than the gap without.", "r²SCAN+U can choose the wrong magnetic order, or give one to a crystal that really has none."], "caution": "Some of these results are doubtful; see the notes after them.", "values": {"electron_mass_mₑ": "over 50", "electron_masses_by_direction_mₑ": {"in the ab plane": "over 50", "along c": "over 50"}, "electron_density_of_states_mass_mₑ": 22, "effective_density_of_conduction_states_at_300_K_per_cm3": 2.6e+21, "conduction_bottom_at": "Γ", "distance_to_the_next_conduction_band_of_its_spin_eV": 0.02, "hole_mass_mₑ": 5.4, "hole_masses_by_direction_mₑ": {"in the ab plane": 3.6, "along c": "over 50"}, "hole_density_of_states_mass_mₑ": 8.6, "effective_density_of_valence_states_at_300_K_per_cm3": 6.3e+20, "valence_top_at": "Γ", "distance_to_the_next_valence_band_of_its_spin_eV": 0.0}, "structure": {"cell": {"a": 5.368, "c": 10.394}, "sites": [["La", "2b", 0, 0, 0], ["Cr", "2c", "1/3", "2/3", 0.25], ["U", "2d", "2/3", "1/3", 0.25], ["O", "12i", 0.0121, 0.3681, 0.144]], "relaxed_in": "r²SCAN+U (U = 1 eV on Cr and 1 eV on uranium)", "starting_structure": "a calculated one from the Alexandria database"}, "ground_state": {"method": "r²SCAN+U", "program": "dft", "energy_above_hull_meV_per_atom": 29, "magnetic_order": "antiferromagnetic", "kind_of_order_is_decided_in_this_method": false}, "notes_on_the_results": {"notes": ["Electrons, whose edge lies at Γ: 69 mₑ in the ab plane and 790 along c, with a harmonic mean of 100. Their density-of-states mass, with all bands and valleys, is 22.1 mₑ. At the edge's own wavevector, the next band of its spin lies 0.08 eV higher. Among the states within 0.1 eV of the edge, that vertical distance falls to about 0.02 eV.", "Holes, whose edge lies at Γ: 3.63 mₑ in the ab plane and 280 along c, with a harmonic mean of 5.41. Their density-of-states mass, with all bands and valleys, is 8.58 mₑ. Two bands of one spin meet at the edge, to within 5 meV.", "The gap of these bands, 1.71 eV, is well under HSE06's, 3.20, but HSE06 can overstate the gaps of such compounds, so either may be the nearer.", "The remaining notes are on the crystal's structure and ground state.", "The magnetic order is undecided, since the lowest states are too close to rank with confidence.", "The gap depends on the order: in r²SCAN+U and on the same k-points, another state, with a net moment of 3.0 μB per formula unit, has a gap that is 0.22 eV narrower."], "on_the_method": {"known_error": "We have no test on magnets or on bands as narrow as its electrons' and holes', whose masses depend strongly on the functional and the U, and whose real carriers often hop as small polarons."}}, "run_times": {"this_property": ["r²SCAN+U single point with band energies, 4 runs (18 atoms, 196 k-points, spin-polarised): from 50 s (bands at 35 k-points) to 2.9 min (bands at 320 k-points) on 16 vCPUs (Intel Xeon), summing to 7.8 min.", "BoltzTraP2, band interpolation and Boltzmann transport (18 atoms, 12 bands, 84 irreducible k-points): 6 s on 4 vCPUs (AMD EPYC).", "Together these used 2.1 vCPU-hours."]}}